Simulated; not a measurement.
{"formula": "Rh3PdSn4", "space_group": "Pm", "property": "optical response and colour of a metal", "method": {"name": "r²SCAN", "program": "dft", "known_error": "In our tests on 21 metals, its reflectance near 633 nm missed the measured one by 4 percentage points in the median, but by 19 to 28 in copper, TiN and AuAl₂, and in an earlier test by 38 in VN."}, "notes": ["The spectrum is that of independent particles, without local fields or spin–orbit coupling. The free electrons' damping isn't calculated, but taken as 0.1 eV. The transitions between bands are smeared by 0.1 eV, and their lifetimes, which would smooth peaks and dips, are left out.", "A reflectance is a flat surface's at normal incidence, and the colour is that of its mirror reflection in daylight. They and ε are means over polarisations. The film is free-standing and has that mean ε, and the sunlight is AM1.5G. The sphere is far smaller than the wavelength, and a value for a range is a mean over photon energy.", "The lowest plasmon is taken as the first energy at which ε₁ rises through zero with an ε₂ under 2, or under 5 if that zero is sharp. The strongest peak of energy loss can lie far higher. Over 8 eV ε₁ often grazes zero, so the plasmon can be many eV wide, and another zero could have counted. Its energy hasn't been tested against measurement."], "values": {"unscreened_plasma_energy_of_free_electrons_eV": 4.81, "least_unscreened_plasma_energy_over_polarisations_eV": 3.18, "polarisation_of_plasmon_and_onset": "in the direction in which the crystal conducts best", "lowest_plasmon_eV": 15.48, "interband_onset_eV": null, "reflectance_percent": {"450 nm": 48, "550 nm": 54, "633 nm": 55, "650 nm": 55}, "permittivity_at_633_nm": {"ε1": 0.04, "ε2": 19}, "interband_ε2": {"0.5 eV": 20, "0.75 eV": 19, "1 eV": 27, "1.25 eV": 28, "1.5 eV": 21, "2 eV": 18, "3 eV": 12, "5 eV": 9.9}, "colour_CIELAB": {"L*": 78, "a*": 0, "b*": 6, "C*": 6}, "sunlight_absorbed_by_an_opaque_piece_percent": 44, "daylight_through_a_10_nm_film_percent": 29, "width_of_hyperbolic_range_eV": 0.0, "absorption_of_a_small_sphere_in_water_um2_per_um3": {"400 to 700 nm": 16, "700 to 1350 nm": 4.7}, "mean_interband_ε2_from_800_to_2500_nm": 23}, "structure": {"cell": {"a": 5.827, "b": 3.938, "c": 6.581, "beta": 90.11}, "sites": [["Rh", "1a", 0, 0, 0], ["Rh", "1a", 0.4997, 0, 0.0739], ["Rh", "1b", 0.016, 0.5, 0.5802], ["Pd", "1b", 0.5184, 0.5, 0.4987], ["Sn", "1a", 0.2985, 0, 0.7033], ["Sn", "1a", 0.8129, 0, 0.373], ["Sn", "1b", 0.2104, 0.5, 0.1975], ["Sn", "1b", 0.7168, 0.5, 0.8835]], "relaxed_in": "r²SCAN", "starting_structure": "a guess, made by putting other elements into another crystal's structure, and relaxing or resizing it with learned potentials"}, "ground_state": {"method": "r²SCAN", "program": "dft", "energy_above_hull_meV_per_atom": 0, "magnetic_order": "none"}, "notes_on_the_results": {"notes": ["The free electrons' plasma energy is 4.81 eV (6.0 along b, 4.9 along c and 3.2 along a). The plasmon is given for light polarised in the direction in which the crystal conducts best. That polarisation's ε₁ first rises through zero at 3.12 eV, but with an ε₂ of 9.8 that is too damped to count as a plasmon. The lowest zero that is sharp, or has little loss, is the plasmon at 15.48 eV.", "Up to 8 eV, the mean ε₂ of the transitions between bands has a local peak of 30 at 1.2 eV. For light polarised in the direction in which the crystal conducts best, the ε₂ of the transitions between bands is already over 1 at 0.3 eV, the lowest energy that is looked at, so no onset is given. A clear window, in which it stays under 1 just above the plasmon, is looked for only where the plasmon lies under 5 eV.", "At 633 nm, by axis, ε is −9.0 + 16i along b, −3.4 + 26i along c and 13 + 14i along a. Depending on the polarisation, the reflectance runs from 42 to 64%, a contrast of 21 points by the unrounded values.", "The absorption of a small sphere of it in water has no strong, clear peak between 0.5 and 5 eV, but rises to 53 μm² per μm³ by 5 eV. The sphere's plasmon needs ε₁ near −3.5 and a small ε₂.", "From 0.80 eV to 3.15 eV, ε₁ is negative for one polarisation and positive for another, and that is the widest of several such stretches. But to count as hyperbolic it has to be larger in size than ε₂ in both, and no such range is 0.05 eV wide. Within that stretch it comes nearest at 1.76 eV, where ε is −13 + 19i along b and 12 + 12i along a."]}, "run_times": {"this_property": ["r²SCAN single point with independent-particle optics (8 atoms, 400 k-points, 200-point k-mesh for the optics, 129 bands, k·p interpolation between the k-points): 2.9 min on 4 vCPUs (AMD EPYC)."]}}